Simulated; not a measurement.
{"formula": "Na3PbIn3I8", "space_group": "R-3m", "property": "relaxed structure and formation energy", "method": {"name": "r²SCAN+rVV10", "program": "dft"}, "notes": ["A learned potential took the relaxation's first steps, and DFT finished it. No distortion of lower symmetry was looked for, except any that an order of spins or orbitals brings, so the crystal may be unstable against one.", "The values with spin–orbit coupling rest on a further run, with no atom moved. All the others leave it out. In our tests on four compounds of Pb, formation energies lay 0.12 eV per atom below measured enthalpies on average without the coupling, and 0.03 below with it.", "The hull is built from a list of measured and predicted phases of these elements, in the same method. Most of those were relaxed by a learned potential and then loosely by DFT, which in a few left the potential's cell as it was.", "Without spin–orbit coupling, which lowers free atoms of Tl, Pb, Bi and Po, the cohesive energy is too high.", "A label such as I1 counts that element's sites, in the structure's order.", "The formation energy is relative to bcc Na, fcc Pb, fcc In and solid I₂.", "Our list of phases has no other structure of this formula, so none was compared.", "Without spin–orbit coupling, the gap in r²SCAN+rVV10 of a halide of Tl or Pb is typically about 10% too narrow.", "With spin–orbit coupling a gap in r²SCAN+rVV10 is usually too narrow, so it needn't be nearer the real one than the gap without."], "structure": {"cell": {"a": 9.22, "c": 23.872}, "sites": [["Na", "9d", 0.5, 0, 0.5], ["Pb", "3b", 0, 0, 0.5], ["In", "9e", 0.5, 0, 0], ["I", "6c", 0, 0, 0.2413], ["I", "18h", 0.1692, 0.8308, 0.5758]], "relaxed_in": "r²SCAN+rVV10", "before_relaxation": {"source": "a calculated one from the Alexandria database", "space_group": "R-3m", "cell": {"a": 9.459, "c": 24.169}, "sites": [["Na", "9d", 0.5, 0, 0.5], ["Pb", "3b", 0, 0, 0.5], ["In", "9e", 0.5, 0, 0], ["I", "6c", 0, 0, 0.2419], ["I", "18h", 0.1665, 0.8335, 0.575]]}}, "values": {"formation_energy_eV_per_atom": -0.905, "energy_above_hull_meV_per_atom": 39, "cohesive_energy_eV_per_atom": 2.64, "band_gap_eV": 2.36, "gap_is_direct": false, "least_direct_gap_eV": 2.56, "density_g_per_cm3": 4.64, "volume_Å3_per_atom": 39.05, "magnetic_order": "none", "formation_energy_with_spin_orbit_eV_per_atom": -0.875, "band_gap_with_spin_orbit_eV": 1.84, "least_direct_gap_with_spin_orbit_eV": 2.03, "dimensions_of_bonding": 3, "is_polar": false, "nearest_neighbours_Å": {"Na–I": 3.2, "Pb–I": 3.25, "In–I": 3.45}, "neighbours": {"Na": "6 I at 3.20 Å [NaI₆ octahedron]", "Pb": "6 I at 3.25 Å [PbI₆ octahedron]", "In": "6 I at 3.45 Å [InI₆ octahedron, angles 84 to 96°]", "I1": "3 Na at 3.20 Å and 3 In at 3.45 Å", "I2": "2 Na at 3.20 Å, 1 Pb at 3.25 Å and 2 In at 3.45 Å"}, "lowest_mixture_of_other_formulas": [{"formula": "InI", "space_group": "Cmcm", "share_of_atoms": 0.4, "formation_energy_eV_per_atom": -0.522, "structure_is_from": "the Materials Project"}, {"formula": "NaI", "space_group": "Fm-3m", "share_of_atoms": 0.4, "formation_energy_eV_per_atom": -1.472, "structure_is_from": "the Materials Project"}, {"formula": "PbI2", "space_group": "P6_3mc", "share_of_atoms": 0.2, "formation_energy_eV_per_atom": -0.732, "structure_is_from": "the Materials Project"}], "energy_above_that_mixture_meV_per_atom": 39}, "notes_on_the_results": {"notes": ["Through its 6 I, Na shares edges with 4 Na, 2 Pb and 4 In, and corners with 6 In. Through its 6 I, Pb shares edges with 6 Na and 6 In. Through its 6 I, In shares edges with 4 Na, 2 Pb and 4 In, and corners with 6 Na.", "No moments survive from a start with parallel spins.", "The band gap is indirect, from the zone-boundary point k = (0, 0, 1.5) to Γ. The least direct gap lies at the zone-boundary point k = (0, 0, 1.5). Here k is in the reciprocal axes of the conventional cell."], "on_the_method": {"known_error": "On compounds with a large volume per atom in our tests, it missed measured formation enthalpies by 0.06 eV per atom and volumes by 1.7% on average. Its competing phases and elements may have used any of our builds. Put on one zero, their energies agreed within 0.13 meV per atom in nine of ten, but about one magnetic run in fifty ended in another state."}}, "run_times": {"relaxation_and_ground_state": ["The learned potential PET-MAD, first guess at the structure, which DFT may not use (15 atoms): 11 s on 4 vCPUs (Intel Xeon).", "r²SCAN+rVV10 single point, 2 runs (15 atoms, 16 k-points): 9 s and 17 s (spin-polarised) on 4 vCPUs (Intel Xeon).", "r²SCAN+rVV10 relaxation (15 atoms, 16 k-points, 6 steps): 23 s on 4 vCPUs (Intel Xeon).", "r²SCAN+rVV10 relaxation (15 atoms, 4×4×4 k-mesh, 2 steps): 7 s on 16 vCPUs (Intel Xeon).", "r²SCAN+rVV10 single point with band energies (15 atoms, 16 k-points, bands at 30 k-points): 31 s on 16 vCPUs (Intel Xeon).", "r²SCAN+rVV10 single point with band energies (15 atoms, 16 k-points, bands at 12 k-points): 17 s on 4 vCPUs (Intel Xeon).", "r²SCAN+rVV10+SOC single point with band energies, 2 runs (15 atoms, 16 k-points): 10 s (bands at 8 k-points) and 12 s (with a search for the band edges over many further k-points) on 16 vCPUs (Intel Xeon).", "Together these used 21 vCPU-minutes."]}}